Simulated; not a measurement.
{"formula": "KAuH2F8", "space_group": "C2/m", "property": "spin–orbit splittings at the band edges", "method": {"name": "r²SCAN with spin–orbit coupling", "program": "dft", "known_error": "In our tests on 11 semiconductors with no atom heavier than tellurium, r²SCAN's split-off energies were typically 5% under the measured ones (in Carrier and Wei, arXiv:cond-mat/0403409), while its gaps are usually too narrow, and its spin splittings have had only one test against measurement (Sakano et al., arXiv:1205.3005)."}, "notes": ["The bands, and so the gap, were made self-consistent with spin–orbit coupling, with no atom moved.", "The crystal has an inversion, which with time reversal keeps every level twofold, so no band's spins are split.", "Coordinates of k are in the reciprocal axes of the conventional cell.", "The remaining notes are on the crystal's structure and ground state.", "In our tests on compounds of Rh, Ir, Pd, Pt or Au with oxygen or a halogen, the gap in r²SCAN was typically 30 to 50% narrower than HSE06's, which may itself be too wide."], "structure": {"cell": {"a": 8.441, "b": 5.465, "c": 7.607, "beta": 99.64}, "sites": [["K", "2a", 0, 0, 0], ["Au", "2c", 0, 0, 0.5], ["H", "4i", 0.3014, 0, 0.7703], ["F", "4i", 0.2297, 0, 0.5498], ["F", "4i", 0.3127, 0, 0.8963], ["F", "8j", 0.002, 0.2383, 0.684]], "relaxed_in": "r²SCAN", "starting_structure": "a calculated one from the Alexandria database"}, "values": {"r²SCAN_gap_without_the_coupling_eV": 2.73, "r²SCAN_gap_with_the_coupling_eV": 2.72, "valence_top_at": "zone-boundary point k = (1, 0, −0.5)", "conduction_bottom_at": "zone-boundary point k = (1, 0, 0)", "valence_spin_splitting_meV": 0, "valence_spin_splitting_coefficient_α_eV_Å": 0, "conduction_spin_splitting_meV": 0, "conduction_spin_splitting_coefficient_α_eV_Å": 0}, "ground_state": {"method": "r²SCAN", "program": "dft", "energy_above_hull_meV_per_atom": 29, "magnetic_order": "none"}, "notes_on_the_results": {"notes": ["Without the coupling, neither edge is a threefold level that lies clear of the other bands, so no split-off energy is given.", "The remaining notes are on the crystal's structure and ground state.", "The crystal's relaxation began in space group P-1 with 12 atoms in the primitive cell, and ended within 0.03 Å of the higher symmetry of space group C2/m."]}, "run_times": {"this_property": ["r²SCAN+SOC single point with band energies (12 atoms, 60 k-points, with a search for the band edges over many further k-points): 24 s on 16 vCPUs (Intel Xeon)."]}}